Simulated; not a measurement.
{"formula": "YTa7O19", "space_group": "P-6c2", "property": "electric field gradients and quadrupole couplings", "method": {"name": "r²SCAN", "program": "dft", "known_error": "In our tests on 74 crystals, 83 quadrupole couplings of various elements lay typically 10% from the measured ones, and within 25% four times in five, though small ones can be far off."}, "notes": ["The gradients are for atoms at rest. Vzz is the tensor's principal value of largest size. A coupling is the size of eQVzz/h, for the isotope's tabulated quadrupole moment Q (Stone, IAEA, INDC(NDS)-0833, 2021). A site's number counts its element's sites in the structure's order.", "Spin–orbit coupling is left out, which can move the gradients at and beside Ta. In our tests it moved some heavy elements' by next to nothing, and Bi's in Bi₂Se₃ by over half.", "The remaining notes are on the crystal's structure and ground state.", "In a wide-gap oxide of Ti, V, Nb, Ta, Mo or W, the gap in r²SCAN is typically 0 to 15% below the measured edge of absorption, by our tests.", "With spin–orbit coupling a gap in r²SCAN is usually too narrow, so it needn't be nearer the real one than the gap without."], "caution": "Some of these results are doubtful; see the notes after them.", "structure": {"cell": {"a": 6.211, "c": 19.904}, "sites": [["Y", "2a", 0, 0, 0], ["Ta", "2c", "1/3", "2/3", 0], ["Ta", "12l", 0.0268, 0.3334, 0.1557], ["O", "4g", 0, 0, 0.1312], ["O", "4h", "1/3", "2/3", 0.1663], ["O", "6k", 0.0447, 0.2899, 0.25], ["O", "12l", 0.0965, 0.378, 0.0559], ["O", "12l", 0.4205, 0.087, 0.6533]], "relaxed_in": "r²SCAN", "starting_structure": "a calculated one from the Materials Project"}, "values": {"sites": {"Y": {"Vzz_1e21_V_per_m2": 0.99, "asymmetry": 0.0}, "Ta1": {"Vzz_1e21_V_per_m2": 3.11, "asymmetry": 0.0, "isotope": "181Ta", "quadrupole_coupling_size_MHz": 239, "highest_NQR_line_MHz": 51.1}, "Ta2": {"Vzz_1e21_V_per_m2": 30.5, "asymmetry": 0.24, "isotope": "181Ta", "quadrupole_coupling_size_MHz": 2337, "highest_NQR_line_MHz": 498}, "O1": {"Vzz_1e21_V_per_m2": -0.9, "asymmetry": 0.0, "Vzz_axis": "along c", "isotope": "17O", "quadrupole_coupling_size_MHz": 0.554, "highest_NQR_line_MHz": 0.166}, "O2": {"Vzz_1e21_V_per_m2": -2.52, "asymmetry": 0.0, "Vzz_axis": "along c", "isotope": "17O", "quadrupole_coupling_size_MHz": 1.56, "highest_NQR_line_MHz": 0.468}, "O3": {"Vzz_1e21_V_per_m2": -2.46, "asymmetry": 0.87, "Vzz_axis": "at right angles to c", "isotope": "17O", "quadrupole_coupling_size_MHz": 1.53, "highest_NQR_line_MHz": 0.412}, "O4": {"Vzz_1e21_V_per_m2": -2.1, "asymmetry": 0.33, "Vzz_axis": "at 80° to its shortest bond (to Ta)", "isotope": "17O", "quadrupole_coupling_size_MHz": 1.3, "highest_NQR_line_MHz": 0.382}, "O5": {"Vzz_1e21_V_per_m2": 2.79, "asymmetry": 0.41, "Vzz_axis": "at 13° to its shortest bond (to Ta)", "isotope": "17O", "quadrupole_coupling_size_MHz": 1.73, "highest_NQR_line_MHz": 0.502}}}, "ground_state": {"method": "r²SCAN", "program": "dft", "energy_above_hull_meV_per_atom": 0, "magnetic_order": "none"}, "notes_on_the_results": {"notes": ["By Löwdin's projections, O2's p orbital along the axis of Vzz holds 1.71 electrons, and the two across it 1.63 each on average; O3's p orbital along the axis of Vzz holds 1.67 electrons, and the two across it 1.62 each on average; O5's p orbital along the axis of Vzz holds 1.59 electrons, and the two across it 1.68 each on average. These counts move charge from anions to cations, so they compare only between sites with like neighbours, and to about 0.03 electron. In our tests an imbalance of under 0.2 electron followed the gradient poorly.", "Where the asymmetry is near 1, Vzz's sign and axis say little.", "The remaining notes are on the crystal's structure and ground state.", "The ground state's band edges weren't searched for again with spin–orbit coupling, so its gap with that may be too wide."]}, "run_times": {"this_property": ["r²SCAN single point with electric field gradients (54 atoms, 72 k-points): 27 s on 16 vCPUs (AMD EPYC).", "r²SCAN single point (54 atoms, 72 k-points): 32 s on 16 vCPUs (AMD EPYC).", "Together these used 16 vCPU-minutes."]}}